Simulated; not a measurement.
{"title": "Cr dissolved in C49 TiSi₂", "series": ["Cr in silicides, between the sites", "Cr in silicides, on a metal's site", "Cr in silicides, on a non-metal's site", "Guests in C49 TiSi₂, between the sites", "Guests in C49 TiSi₂, on the Si site", "Guests in C49 TiSi₂, on the Ti site"], "method": "Plane-wave PAW DFT in our DFT code, in a neutral periodic cell of the ideal crystal, of fixed size, at 0 K, with no zero-point energy or spin–orbit coupling. The learned potential PET-OMat-S 1.0 proposed starting structures, and gives none of the values. r²SCAN relaxed them with quicker settings: a 2×2×2 k-mesh, a smearing of 0.2 eV, coarser grids, larger cores for a host's late metals, and plane waves that fade out around 390 eV. r²SCAN's energies are single points at those structures, on a 5×5×5 mesh (interpolated from a coarser one) with that cutoff at 510 eV and a search for lower electronic and magnetic states, and are extrapolated from a smearing of 0.1 eV to none. PBEsol, RPBE and optB86b-vdW gave single points on the coarse mesh, with spin only where r²SCAN has moments and with those structures stretched to each one's own lattice, and take r²SCAN's correction for the mesh.", "definitions": "A solution energy is that of putting one guest atom in the crystal, and is positive where that costs energy. The guest comes from body-centred cubic Cr, begun antiferromagnetic, whose atoms' moments, in μB, are 2.5 in r²SCAN, 0.0 in PBEsol, 1.4 in RPBE and 0.8 in optB86b-vdW. A removed host atom goes to a reservoir at either of two limits. Each is where the host meets that pure element (hexagonal close-packed Ti; diamond-cubic Si) or, if that comes first, where the other element's vacancies cost nothing. Each method has its own limits, which are named as in r²SCAN. These are outer bounds, which ignore antisites, the host's other compounds and any that the guest would form. A relaxation volume is by how much the defect would swell the crystal at a fixed shape (which the bulk modulus also assumes), from the cell's pressure. The strain energy is roughly what that swelling would take off the solution energy, and hasn't been taken off. A route's highest saddle includes the making of any vacancy, and so is its activation energy in equilibrium, along its easiest direction. Routes and sites that aren't listed aren't compared, and may be lower.", "known_errors": "These solution energies haven't been checked against measurements. Interstitials' barriers in compounds haven't been checked against measurements. In compounds, activation energies were on average 51% off the measured ones, and 9 of 10 were too high. That misses our mark for the values. In tests, a final mesh 1.6 times as dense moved 9 solution energies by 0.03 eV on average (0.9% of their size, and 0.06 eV at most). Cells of twice the size moved 15 solution energies by 0.05 eV on average (1.4% of their size, and 0.19 eV at most). VASP in our DFT code's place moved 9 solution energies by 0.01 eV on average (0.3% of their size, and 0.03 eV at most).", "doubts": ["Some of these results are doubtful; see the notes after them."], "host": {"name": "C49 TiSi₂", "structure": "ZrSi₂ type (C49)", "space_group": "Cmcm (63)", "r²SCAN lattice constants, Å": [3.527, 13.514, 3.565], "r²SCAN bulk modulus, GPa": 139, "supercell": "120 sites, at least 13.2 Å from their images", "formation energy, eV per atom": {"r²SCAN": -0.55, "PBEsol": -0.67, "RPBE": -0.52, "optB86b-vdW": -0.57}, "r²SCAN mean Bader charges, e": {"Ti": 1.25, "Si": -0.62}, "r²SCAN chemical potentials, in eV from the pure elements'": {"Ti-rich (where Si vacancies cost nothing)": {"Ti": -0.25, "Si": -0.7}, "Si-rich": {"Ti": -1.66, "Si": 0.0}}}, "sites": {"on the Ti site": {"solution energy, eV": {"against pure Ti": {"r²SCAN": 2.12, "PBEsol": 2.03, "RPBE": 1.88, "optB86b-vdW": 2.04}, "Ti-rich (where Si vacancies cost nothing)": {"r²SCAN": 1.87, "PBEsol": 2.03, "RPBE": 1.69, "optB86b-vdW": 2.04}, "Si-rich": {"r²SCAN": 0.46, "PBEsol": 0.01, "RPBE": 0.31, "optB86b-vdW": 0.35}}, "agreement": "r²SCAN, PBEsol, RPBE and optB86b-vdW put its value against pure Ti from 1.88 to 2.12 eV, a spread of 11% of r²SCAN's value.", "in r²SCAN": {"guest's nearest atoms' distances, Å": {"Si": [2.55, 2.55, 2.55, 2.56, 2.57, 2.57, 2.58, 2.58, 2.85, 2.85]}, "guest's Bader charge, e": 0.66, "guest's Bader volume, Å³": 10.7, "guest's moment, μB": 2.17, "relaxation volume, Å³": -2.7, "guest's moment in the other methods, μB": {"PBEsol": 0.98, "RPBE": 1.63, "optB86b-vdW": 1.26}, "those distances in the perfect crystal, Å": {"Si": [2.58, 2.58, 2.58, 2.58, 2.66, 2.66, 2.66, 2.66, 2.81, 2.81], "Ti": [3.31, 3.31]}, "guest's distance from the site, Å": 0.09, "largest move of a host atom, Å": 0.06, "strain energy of the fixed cell, eV": 0.0, "atoms around the guest (x y z from it, Å)": "Si 1.73 0.66 1.76; Si -1.73 0.66 1.76; Si 1.73 0.66 -1.76; Si -1.73 0.66 -1.76; Si -1.76 -1.87 0.00; Si 1.76 -1.87 0.00; Si 0.00 -1.86 1.78; Si 0.00 -1.86 -1.79; Si -1.75 2.25 0.00; Si 1.75 2.25 0.00; Ti 0.00 2.88 1.78; Ti 0.00 2.88 -1.78"}}, "on the Si site": {"solution energy, eV": {"against pure Si": {"r²SCAN": 0.92, "PBEsol": 1.48, "RPBE": 1.01, "optB86b-vdW": 1.28}, "Ti-rich (where Si vacancies cost nothing)": {"r²SCAN": 0.21, "PBEsol": 0.47, "RPBE": 0.32, "optB86b-vdW": 0.43}, "Si-rich": {"r²SCAN": 0.92, "PBEsol": 1.48, "RPBE": 1.01, "optB86b-vdW": 1.28}}, "agreement": "r²SCAN, PBEsol, RPBE and optB86b-vdW put its value against pure Si from 0.92 to 1.48 eV, a spread of 61% of r²SCAN's value.", "in r²SCAN": {"guest's nearest atoms' distances, Å": {"Si": [2.5, 2.5, 2.5, 2.5, 2.93, 2.93, 3.07, 3.07], "Ti": [2.71, 2.71, 2.77, 2.77]}, "guest's Bader charge, e": 0.44, "guest's Bader volume, Å³": 11.9, "guest's moment, μB": 3.18, "relaxation volume, Å³": 2.8, "those distances in the perfect crystal, Å": {"Si": [2.51, 2.51, 2.51, 2.51, 3.13, 3.13, 3.15, 3.15], "Ti": [2.66, 2.66, 2.66, 2.66]}, "guest's distance from the site, Å": 0.06, "largest move of a host atom, Å": 0.16, "strain energy of the fixed cell, eV": 0.0, "atoms around the guest (x y z from it, Å)": "Si 1.76 0.07 1.78; Si -1.76 0.07 -1.78; Si 1.76 0.07 -1.78; Si -1.76 0.07 1.78; Ti 0.00 -1.96 -1.87; Ti 0.00 -1.96 1.87; Ti 1.83 2.08 0.00; Ti -1.83 2.08 0.00; Si -1.70 -2.38 0.00; Si 1.70 -2.38 0.00; Si 0.00 2.52 -1.76; Si 0.00 2.52 1.76", "each Wyckoff site's energy over the lowest, with the quicker settings, eV": [["4c", 0.14], ["4c", 0.0]]}}, "added, as an interstitial": {"solution energy, eV": {"r²SCAN": 2.09, "PBEsol": 1.99, "RPBE": 1.71, "optB86b-vdW": 1.83}, "agreement": "r²SCAN, PBEsol, RPBE and optB86b-vdW put it from 1.71 to 2.09 eV, a spread of 18% of r²SCAN's value.", "in r²SCAN": {"form": "The guest lies off the sites, 1.88 Å from the nearest.", "guest's nearest atoms' distances, Å": {"Si": [2.17, 2.17, 2.17, 2.17, 2.19], "Ti": [2.59]}, "guest's Bader charge, e": -0.47, "guest's Bader volume, Å³": 11.6, "guest's moment, μB": 0.0, "relaxation volume, Å³": 20.8, "atoms around the guest (x y z from it, Å)": "Si 2.05 -0.71 0.00; Si -2.05 -0.71 0.00; Si 0.00 -0.75 2.04; Si 0.00 -0.75 -2.04; Si 0.00 2.19 0.00; Ti 0.00 -2.59 0.00; Ti 1.76 1.30 1.80; Ti 1.76 1.30 -1.80; Ti -1.76 1.30 -1.80; Ti -1.76 1.30 1.80", "strain energy of the fixed cell, eV": 0.11}}}, "compared": {"Ti-rich (where Si vacancies cost nothing)": {"lowest of these sites": {"r²SCAN": "Si site", "PBEsol": "Si site", "RPBE": "Si site", "optB86b-vdW": "Si site"}, "each route's highest saddle over the guest on its lowest site, eV": {"as an interstitial": {"r²SCAN": 5.01, "PBEsol": 4.85, "RPBE": 4.53, "optB86b-vdW": 4.68}, "by Ti vacancies": {"r²SCAN": 9.12, "PBEsol": 9.01, "RPBE": 8.06, "optB86b-vdW": 8.83}}, "lowest of these routes": {"r²SCAN": "as an interstitial", "PBEsol": "as an interstitial", "RPBE": "as an interstitial", "optB86b-vdW": "as an interstitial"}}, "Si-rich": {"lowest of these sites": {"r²SCAN": "Ti site", "PBEsol": "Ti site", "RPBE": "Ti site", "optB86b-vdW": "Ti site"}, "each route's highest saddle over the guest on its lowest site, eV": {"as an interstitial": {"r²SCAN": 4.76, "PBEsol": 5.31, "RPBE": 4.54, "optB86b-vdW": 4.76}, "by Ti vacancies": {"PBEsol": 5.44, "RPBE": 5.32, "optB86b-vdW": 5.52}}, "lowest of these routes": {"r²SCAN": "as an interstitial", "PBEsol": "as an interstitial", "RPBE": "as an interstitial", "optB86b-vdW": "as an interstitial"}}}, "notes_on_the_results": {"doubts": ["The route by Ti vacancies has doubts, which its own record lists."]}, "run_times": ["r²SCAN relaxation of the perfect supercell, in our DFT code (120 atoms): 64 s on 16 vCPUs (AMD EPYC).", "r²SCAN single points at the full cutoff, on the fine mesh with a search for lower electronic states, and on the coarse mesh, in our DFT code, 8 runs (120 to 121 atoms): 27 to 51 s each on one H100.", "single points in PBEsol, RPBE, optB86b-vdW, in our DFT code, 4 runs (120 to 121 atoms): 10 to 92 s each on one H100.", "relaxations of a reference crystal or molecule in each functional, in our DFT code, 8 runs (2 to 8 atoms): 6 to 86 s each on 8 vCPUs (AMD EPYC).", "a search for single sites' forms with the learned potential PET-OMat-S 1.0, which only proposes structures, 2 runs (120 atoms): 66 to 106 s each on 4 vCPUs (AMD EPYC).", "r²SCAN relaxations of one site, in our DFT code, 2 runs (120 atoms): 259 to 576 s each on 8 vCPUs (Intel Xeon 6975P-C).", "a search for forms and paths with the learned potential PET-OMat-S 1.0, which only proposes structures (121 atoms): 812 s on 8 vCPUs (Intel Xeon).", "a stretch of the search for the lowest path, which is many r²SCAN relaxations and elastic bands, in our DFT code (121 atoms): 1,083 s on one H100."]}